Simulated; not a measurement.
{"material": "TiGa₃ on AlGaSb₂(110)", "family": "metallic compounds on III–V and II–VI semiconductors", "design": {"semiconductor": "AlGaSb2", "face": "(110)", "contact": "TiGa3"}, "name": "TiGa₃ on AlGaSb₂(110)", "semiconductor": "AlGaSb2", "semiconductor_face": "(110)", "contact": "TiGa3", "contact_structure": "relaxed from COD 1533859", "contact_space_group": "I4/mmm", "spin": "none, so any magnetic order is left out", "terminating_element": null, "segregated_element": null, "method": "Periodic cells of alternating semiconductor and contact, each with two interfaces and its own orientation of the contact, which takes the strain. The learned potential PET-MAD chose each cell's endings and arrangement. Our DFT code then relaxed all but the semiconductor's middle in r²SCAN (PAW, 480 eV). A barrier joins r²SCAN's Fermi level to the bulk's HSE06 band edges through the electrostatic potential in that middle, with spin–orbit coupling in the valence edge. It and the interface energy are means of the cell's two interfaces. The interface energy is against the bulk semiconductor and the strained contact, whose strain energy is the learned potential's, at the chemical potentials given, which are in the middle of any range that is left free, and against the pure element for any added atoms. That with no reservoir has each cell at the potentials that favour it least, of those that the two crystals allow with the difference between the two mixed elements held as given. A relaxation has settled once its forces are under 0.12 eV/Å and the next step promises under 0.03 eV, or once they are under 0.35 eV/Å and two steps have gained under 0.03 eV.", "check_against_measurements": {"summary": "This method failed its comparison with measurements on such contacts. Against 47 published barriers of cleanly laid contacts on III–V crystals, nearly all pure metals and two on an antimony-covered face, it was 0.30 eV off (root mean square), and 0.19 eV too low on average. The difference between two contacts on one crystal was 0.22 eV off, which is worse than the 0.17 eV of predicting none, though the difference between two semiconductors under one metal did beat that. These compounds, the ordered alloys and interface energies are unchecked. So these values are this method's, and aren't known to be a real contact's.", "properties": {}}, "notes": ["every interface is clean and at 0 K; the search lets the outer 3 to 4 Å of each crystal mix, which for a reactive metal can take up most or all of the contact, as that may be only 11 Å thick", "the search is short and can miss the lowest arrangement, and the barriers have no image lowering or band bending", "the k-mesh is shifted to leave out the zone's centre, so states at a band's very edge aren't sampled; a negative barrier means that the Fermi level lies in the band, and its size is rough", "VASP supplied the band edges' small steps from the k-mesh to the true extrema, and the spin–orbit shift", "the two mixed elements' chemical potentials differ as the energies of formation of AlSb and GaSb do, or as nearly as the contact allows", "AlGaSb₂ is an ordered crystal, which stands for the alloy with equal parts", "a parent compound's calculated gap is 0.2 to 0.4 eV too narrow, so this crystal's is probably narrower than the real alloy's"], "electron_barrier_eV": 0.4, "hole_barrier_eV": 0.45, "hse06_band_gap_eV": 0.85, "interface_energy_J_per_m2": 1.06, "interface_energy_with_no_reservoir_J_per_m2": 1.18, "values_are": "means over the cells", "cells_without_a_result": 0, "barrier_standard_error_eV": 0.07, "barrier_standard_error_is": "from the 0.14 eV by which such a contact's cells usually scatter", "chemical_potentials_against_the_elements_eV": {"Al": -0.3, "Ga": -0.23, "Sb": -0.23, "Ti": -0.91}, "cells": [{"contact_face": "(101)", "contact_strains_percent": [2.2, -2.2], "area_angstrom2": 107.2, "formula": "Al24Ga90Sb48Ti24", "electron_barrier_eV": 0.35, "hole_barrier_eV": 0.49, "interface_energy_J_per_m2": 1.05, "rough_electron_barriers_at_the_semiconductors_upper_and_lower_faces_from_the_field_in_its_middle_eV": [0.22, 0.49], "k_mesh": [4, 2, 1], "largest_force_eV_per_angstrom": 0.069, "relaxation_settled": true, "thickest_mixed_layer_angstrom": 0.0, "contact_atoms": 89, "contact_atoms_over_3.6_angstrom_from_the_semiconductors": 58, "structure_from_the_learned_potential": {"lattice_angstrom": [[-4.358, 6.152, 0.0], [-13.075, -6.152, 0.0], [-3.667, -1.291, 39.312]], "species": ["Ga", "Ga", "Ga", "Ga", "Ga", "Ga", "Ga", "Ga", "Ga", "Ga", "Ga", "Ga", "Ti", "Ti", "Ti", "Ti", "Ti", "Ti", "Ga", "Ga", "Ga", "Ga", "Ga", "Ga", "Ga", "Ga", "Ga", "Sb", "Sb", "Sb", "Ga", "Sb", "Sb", "Sb", "Sb", "Al", "Al", "Al", "Al", "Sb", "Sb", "Ga", "Ga", "Sb", "Ga", "Sb", "Sb", "Ga", "Sb", "Al", "Sb", "Al", "Sb", "Al", "Sb", "Al", "Ga", "Sb", "Ga", "Sb", "Ga", "Sb", "Ga", "Sb", "Sb", "Al", "Sb", "Al", "Sb", "Al", "Sb", "Al", "Ga", "Sb", "Ga", "Sb", "Ga", "Sb", "Ga", "Sb", "Sb", "Al", "Sb", "Al", "Sb", "Al", "Sb", "Al", "Ga", "Sb", "Ga", "Sb", "Ga", "Sb", "Ga", "Sb", "Sb", "Sb", "Al", "Al", "Al", "Sb", "Al", "Sb", "Ga", "Ga", "Sb", "Ga", "Sb", "Sb", "Ga", "Sb", "Sb", "Sb", "Al", "Al", "Sb", "Al", "Sb", "Al", "Ga", "Ga", "Ga", "Ga", "Ga", "Ga", "Ti", "Ti", "Ti", "Ti", "Ti", "Ti", "Ga", "Ga", "Ga", "Ga", "Ga", "Ga", "Ga", "Ga", "Ga", "Ga", "Ga", "Ga", "Ga", "Ga", "Ga", "Ga", "Ga", "Ga", "Ti", "Ti", "Ti", "Ti", "Ti", "Ti", "Ga", "Ga", "Ga", "Ga", "Ga", "Ga", "Ga", "Ga", "Ga", "Ga", "Ga", "Ga", "Ga", "Ga", "Ga", "Ga", "Ga", "Ga", "Ti", "Ti", "Ti", "Ti", "Ti", "Ti", "Ga", "Ga", "Ga", "Ga", "Ga", "Ga"], "cartesian_positions_angstrom": [[-4.933, -1.27, -16.229], [-8.609, -0.232, -16.16], [-5.604, 3.842, -16.14], [-12.154, 0.794, -16.073], [-11.439, -4.302, -16.003], [-1.98, 2.813, -16.025], [-6.283, 1.198, -15.434], [-12.783, -1.896, -15.302], [-9.211, -2.859, -15.229], [-9.906, 2.243, -15.267], [-2.637, 0.16, -15.19], [-16.416, -0.888, -15.157], [-6.93, -1.423, -14.547], [-7.668, 3.667, -14.538], [-14.14, 0.555, -14.356], [-4.035, 2.534, -14.34], [-10.535, -0.361, -14.283], [-13.397, -4.605, -14.232], [-5.431, 4.93, -13.654], [-4.778, -0.007, -13.678], [-14.703, -2.03, -13.573], [-11.965, 2.126, -13.556], [-8.177, 1.088, -13.585], [-11.184, -2.734, -13.473], [-9.725, 3.648, -12.648], [-8.497, -1.423, -12.463], [-12.683, -0.584, -12.392], [-6.146, 2.525, -12.366], [-2.416, 2.07, -12.071], [-11.06, -4.819, -11.947], [-0.403, 0.222, -11.773], [-10.271, 1.061, -11.61], [-4.397, -1.38, -10.028], [-12.981, -1.494, -9.843], [-8.647, -1.801, -9.816], [-6.619, 3.238, -9.787], [-10.914, -3.188, -9.772], [-15.286, -2.814, -9.743], [-10.704, 2.993, -9.693], [-4.462, 4.812, -9.663], [-6.55, 1.556, -7.699], [-4.397, -0.02, -7.689], [-8.661, -0.07, -7.681], [-2.252, 1.622, -7.666], [-13.027, -0.004, -7.623], [-10.874, -4.648, -7.579], [-10.824, 1.458, -7.557], [-13.131, -6.017, -7.498], [-13.075, -1.532, -5.448], [-15.254, -3.076, -5.448], [-8.716, -1.532, -5.448], [-10.896, -3.076, -5.448], [-4.358, -1.532, -5.448], [-6.537, -3.076, -5.448], [-4.358, 4.62, -5.448], [-6.537, 3.076, -5.448], [-13.075, 0.0, -3.269], [-2.179, 1.532, -3.269], [-8.716, 0.0, -3.269], [-10.896, -4.62, -3.269], [-4.358, 0.0, -3.269], [-10.896, 1.532, -3.269], [0.0, 0.0, -3.269], [-6.537, 1.532, -3.269], [-13.075, -1.532, -1.09], [-15.254, -3.076, -1.09], [-8.716, -1.532, -1.09], [-10.896, -3.076, -1.09], [-4.358, -1.532, -1.09], [-6.537, -3.076, -1.09], [-4.358, 4.62, -1.09], [-6.537, 3.076, -1.09], [-13.075, 0.0, 1.09], [-2.179, 1.532, 1.09], [-8.716, 0.0, 1.09], [-10.896, -4.62, 1.09], [-4.358, 0.0, 1.09], [-10.896, 1.532, 1.09], [0.0, 0.0, 1.09], [-6.537, 1.532, 1.09], [-13.075, -1.532, 3.269], [-15.254, -3.076, 3.269], [-8.716, -1.532, 3.269], [-10.896, -3.076, 3.269], [-4.358, -1.532, 3.269], [-6.537, -3.076, 3.269], [-4.358, 4.62, 3.269], [-6.537, 3.076, 3.269], [-13.075, 0.0, 5.448], [-2.179, 1.532, 5.448], [-8.716, 0.0, 5.448], [-10.896, -4.62, 5.448], [-4.358, 0.0, 5.448], [-10.896, 1.532, 5.448], [0.0, 0.0, 5.448], [-6.537, 1.532, 5.448], [-8.669, -1.702, 7.496], [-13.045, -1.594, 7.541], [-15.29, -3.0, 7.558], [-10.889, -3.151, 7.635], [-10.786, 3.04, 7.642], [-4.449, 4.613, 7.657], [-6.64, 3.066, 7.684], [-4.365, -1.424, 7.736], [-12.961, 0.022, 9.599], [-8.605, -0.243, 9.638], [-10.704, 1.376, 9.746], [-0.117, 0.1, 9.768], [-10.871, -4.741, 9.79], [-2.19, 1.817, 9.835], [-4.391, 0.28, 9.858], [-6.71, 1.573, 9.959], [-8.4, -2.137, 11.649], [-12.722, -1.469, 11.791], [-15.16, -2.611, 11.952], [-10.761, -3.301, 12.013], [-4.464, 5.089, 12.24], [-10.802, 2.25, 12.261], [-4.08, -0.098, 12.471], [-7.39, 1.724, 12.668], [-8.991, 3.809, 13.534], [-5.297, 2.967, 13.687], [-11.853, 0.283, 13.686], [-8.101, -0.645, 13.761], [-11.091, -5.106, 13.772], [-1.662, 1.994, 13.847], [-8.824, -3.518, 14.419], [-2.202, -0.571, 14.48], [-12.44, -2.581, 14.46], [-16.075, -1.585, 14.547], [-5.827, 0.501, 14.598], [-9.537, 1.544, 14.59], [-10.212, -1.112, 15.202], [-6.559, -2.116, 15.313], [-13.798, -0.134, 15.313], [-7.281, 3.025, 15.395], [-13.06, -5.258, 15.388], [-3.643, 1.928, 15.429], [-10.78, -3.778, 16.205], [-14.402, -2.781, 16.236], [-4.212, -0.758, 16.238], [-4.967, 4.386, 16.253], [-11.553, 1.422, 16.252], [-7.853, 0.417, 16.324], [-12.119, -1.322, 17.051], [-15.747, -0.32, 17.12], [-5.579, 1.743, 17.157], [-1.943, 0.691, 17.144], [-9.247, 2.794, 17.142], [-8.529, -2.308, 17.042], [-12.775, -3.992, 17.977], [-3.325, 3.18, 18.002], [-6.227, -0.927, 17.978], [-6.956, 4.199, 18.018], [-9.9, 0.119, 17.948], [-13.533, 1.141, 17.964], [-10.521, -2.538, 18.8], [-14.139, -1.531, 18.832], [-3.969, 0.503, 18.85], [-4.705, 5.641, 18.864], [-7.61, 1.553, 18.872], [-11.271, 2.593, 18.82], [-11.885, -0.072, 19.69], [-11.159, -5.218, 19.719], [-5.298, 2.987, 19.758], [-1.685, 1.942, 19.732], [-4.577, -2.135, 19.749], [-8.231, -1.104, 19.696], [-12.486, -2.775, 20.552], [-16.119, -1.744, 20.591], [-5.928, 0.291, 20.595], [-2.319, -0.725, 20.626], [-9.595, 1.335, 20.562], [-8.881, -3.786, 20.534], [-13.147, -5.454, 21.492], [-3.676, 1.711, 21.467], [-6.579, -2.369, 21.427], [-7.285, 2.739, 21.463], [-10.256, -1.334, 21.388], [-13.883, -0.306, 21.419], [-10.901, -4.005, 22.292], [-14.512, -2.962, 22.28], [-4.32, -0.924, 22.378], [-5.079, 4.209, 22.347], [-7.925, 0.097, 22.284], [-11.634, 1.138, 22.259]]}, "structure_relaxed_in_r2scan": {"lattice_angstrom": [[-4.358, 6.152, 0.0], [-13.075, -6.152, 0.0], [-3.665, -1.265, 39.299]], "species": ["Ga", "Ga", "Ga", "Ga", "Ga", "Ga", "Ga", "Ga", "Ga", "Ga", "Ga", "Ga", "Ti", "Ti", "Ti", "Ti", "Ti", "Ti", "Ga", "Ga", "Ga", "Ga", "Ga", "Ga", "Ga", "Ga", "Ga", "Sb", "Sb", "Sb", "Ga", "Sb", "Sb", "Sb", "Sb", "Al", "Al", "Al", "Al", "Sb", "Sb", "Ga", "Ga", "Sb", "Ga", "Sb", "Sb", "Ga", "Sb", "Al", "Sb", "Al", "Sb", "Al", "Sb", "Al", "Ga", "Sb", "Ga", "Sb", "Ga", "Sb", "Ga", "Sb", "Sb", "Al", "Sb", "Al", "Sb", "Al", "Sb", "Al", "Ga", "Sb", "Ga", "Sb", "Ga", "Sb", "Ga", "Sb", "Sb", "Al", "Sb", "Al", "Sb", "Al", "Sb", "Al", "Ga", "Sb", "Ga", "Sb", "Ga", "Sb", "Ga", "Sb", "Sb", "Sb", "Al", "Al", "Al", "Sb", "Al", "Sb", "Ga", "Ga", "Sb", "Ga", "Sb", "Sb", "Ga", "Sb", "Sb", "Sb", "Al", "Al", "Sb", "Al", "Sb", "Al", "Ga", "Ga", "Ga", "Ga", "Ga", "Ga", "Ti", "Ti", "Ti", "Ti", "Ti", "Ti", "Ga", "Ga", "Ga", "Ga", "Ga", "Ga", "Ga", "Ga", "Ga", "Ga", "Ga", "Ga", "Ga", "Ga", "Ga", "Ga", "Ga", "Ga", "Ti", "Ti", "Ti", "Ti", "Ti", "Ti", "Ga", "Ga", "Ga", "Ga", "Ga", "Ga", "Ga", "Ga", "Ga", "Ga", "Ga", "Ga", "Ga", "Ga", "Ga", "Ga", "Ga", "Ga", "Ti", "Ti", "Ti", "Ti", "Ti", "Ti", "Ga", "Ga", "Ga", "Ga", "Ga", "Ga"], "cartesian_positions_angstrom": [[-4.947, -1.301, -16.217], [-8.647, -0.275, -16.184], [-5.605, 3.833, -16.153], [-12.177, 0.733, -16.098], [-11.466, -4.375, -16.012], [-1.993, 2.77, -16.031], [-6.311, 1.196, -15.459], [-12.798, -1.944, -15.319], [-9.248, -2.889, -15.23], [-9.906, 2.219, -15.262], [-2.693, 0.134, -15.149], [-16.408, -0.938, -15.14], [-6.983, -1.422, -14.544], [-7.644, 3.629, -14.534], [-14.132, 0.56, -14.337], [-4.031, 2.51, -14.312], [-10.553, -0.358, -14.274], [-13.422, -4.614, -14.199], [-5.441, 4.928, -13.66], [-4.895, -0.007, -13.659], [-14.667, -2.027, -13.552], [-11.965, 2.119, -13.566], [-8.115, 1.053, -13.579], [-11.222, -2.745, -13.472], [-9.757, 3.56, -12.74], [-8.548, -1.356, -12.459], [-12.651, -0.516, -12.389], [-6.116, 2.586, -12.344], [-2.396, 2.074, -12.06], [-11.026, -4.83, -11.93], [-0.376, 0.221, -11.766], [-10.234, 1.052, -11.571], [-4.408, -1.331, -10.026], [-12.976, -1.464, -9.858], [-8.629, -1.794, -9.831], [-6.634, 3.267, -9.767], [-10.912, -3.174, -9.781], [-15.273, -2.811, -9.739], [-10.678, 2.998, -9.667], [-4.459, 4.811, -9.655], [-6.54, 1.552, -7.688], [-4.389, -0.032, -7.69], [-8.65, -0.077, -7.689], [-2.249, 1.615, -7.655], [-13.024, -0.002, -7.629], [-10.868, -4.642, -7.579], [-10.82, 1.452, -7.541], [-13.118, -6.013, -7.503], [-13.075, -1.532, -5.448], [-15.254, -3.076, -5.448], [-8.716, -1.532, -5.448], [-10.896, -3.076, -5.448], [-4.358, -1.532, -5.448], [-6.537, -3.076, -5.448], [-4.358, 4.62, -5.448], [-6.537, 3.076, -5.448], [-13.075, 0.0, -3.269], [-2.179, 1.532, -3.269], [-8.716, 0.0, -3.269], [-10.896, -4.62, -3.269], [-4.358, 0.0, -3.269], [-10.896, 1.532, -3.269], [0.0, 0.0, -3.269], [-6.537, 1.532, -3.269], [-13.075, -1.532, -1.09], [-15.254, -3.076, -1.09], [-8.716, -1.532, -1.09], [-10.896, -3.076, -1.09], [-4.358, -1.532, -1.09], [-6.537, -3.076, -1.09], [-4.358, 4.62, -1.09], [-6.537, 3.076, -1.09], [-13.075, 0.0, 1.09], [-2.179, 1.532, 1.09], [-8.716, 0.0, 1.09], [-10.896, -4.62, 1.09], [-4.358, 0.0, 1.09], [-10.896, 1.532, 1.09], [0.0, 0.0, 1.09], [-6.537, 1.532, 1.09], [-13.075, -1.532, 3.269], [-15.254, -3.076, 3.269], [-8.716, -1.532, 3.269], [-10.896, -3.076, 3.269], [-4.358, -1.532, 3.269], [-6.537, -3.076, 3.269], [-4.358, 4.62, 3.269], [-6.537, 3.076, 3.269], [-13.075, 0.0, 5.448], [-2.179, 1.532, 5.448], [-8.716, 0.0, 5.448], [-10.896, -4.62, 5.448], [-4.358, 0.0, 5.448], [-10.896, 1.532, 5.448], [0.0, 0.0, 5.448], [-6.537, 1.532, 5.448], [-8.652, -1.688, 7.501], [-13.033, -1.576, 7.537], [-15.271, -2.999, 7.571], [-10.874, -3.142, 7.635], [-10.761, 3.048, 7.642], [-4.435, 4.626, 7.648], [-6.623, 3.069, 7.694], [-4.343, -1.402, 7.731], [-12.932, 0.048, 9.584], [-8.57, -0.234, 9.649], [-10.673, 1.379, 9.739], [-0.086, 0.099, 9.765], [-10.85, -4.73, 9.781], [-2.147, 1.837, 9.85], [-4.371, 0.32, 9.846], [-6.698, 1.607, 9.988], [-8.378, -2.142, 11.647], [-12.689, -1.445, 11.763], [-15.116, -2.572, 11.978], [-10.755, -3.296, 12.018], [-4.429, 5.213, 12.274], [-10.768, 2.248, 12.264], [-4.09, -0.093, 12.448], [-7.377, 1.755, 12.713], [-9.0, 3.842, 13.595], [-5.293, 3.02, 13.756], [-11.846, 0.272, 13.674], [-8.104, -0.634, 13.74], [-11.134, -5.108, 13.767], [-1.603, 1.942, 13.806], [-8.849, -3.541, 14.4], [-2.226, -0.599, 14.443], [-12.451, -2.603, 14.444], [-16.081, -1.63, 14.535], [-5.822, 0.479, 14.588], [-9.538, 1.524, 14.609], [-10.203, -1.129, 15.181], [-6.59, -2.142, 15.307], [-13.808, -0.144, 15.301], [-7.299, 2.99, 15.411], [-13.056, -5.264, 15.419], [-3.618, 1.923, 15.41], [-10.805, -3.795, 16.2], [-14.418, -2.814, 16.214], [-4.217, -0.774, 16.233], [-4.979, 4.412, 16.25], [-11.579, 1.376, 16.239], [-7.873, 0.342, 16.308], [-12.133, -1.338, 17.056], [-15.752, -0.332, 17.128], [-5.575, 1.717, 17.14], [-1.974, 0.677, 17.157], [-9.268, 2.776, 17.143], [-8.545, -2.33, 17.047], [-12.802, -4.001, 17.966], [-3.338, 3.172, 17.982], [-6.227, -0.931, 17.973], [-6.958, 4.187, 18.007], [-9.912, 0.109, 17.95], [-13.552, 1.142, 17.948], [-10.534, -2.534, 18.808], [-14.149, -1.531, 18.833], [-3.969, 0.508, 18.871], [-4.715, 5.64, 18.868], [-7.616, 1.55, 18.857], [-11.286, 2.592, 18.822], [-11.905, -0.078, 19.674], [-11.181, -5.228, 19.7], [-5.314, 2.955, 19.735], [-1.701, 1.933, 19.725], [-4.59, -2.161, 19.726], [-8.246, -1.124, 19.677], [-12.505, -2.783, 20.542], [-16.129, -1.757, 20.576], [-5.939, 0.288, 20.595], [-2.335, -0.733, 20.628], [-9.606, 1.341, 20.551], [-8.905, -3.784, 20.525], [-13.153, -5.448, 21.485], [-3.679, 1.714, 21.463], [-6.595, -2.352, 21.425], [-7.284, 2.744, 21.462], [-10.272, -1.328, 21.387], [-13.899, -0.286, 21.413], [-10.911, -3.991, 22.306], [-14.519, -2.96, 22.27], [-4.34, -0.935, 22.388], [-5.082, 4.211, 22.338], [-7.933, 0.092, 22.265], [-11.655, 1.154, 22.238]]}}, {"contact_face": "(101)", "contact_strains_percent": [2.3, -2.3], "area_angstrom2": 107.2, "formula": "Al24Ga103Sb52Ti24", "electron_barrier_eV": 0.46, "hole_barrier_eV": 0.39, "interface_energy_J_per_m2": 1.09, "rough_electron_barriers_at_the_semiconductors_upper_and_lower_faces_from_the_field_in_its_middle_eV": [0.37, 0.56], "k_mesh": [4, 2, 1], "largest_force_eV_per_angstrom": 0.107, "relaxation_settled": true, "thickest_mixed_layer_angstrom": 0.0, "contact_atoms": 99, "contact_atoms_over_3.6_angstrom_from_the_semiconductors": 73, "structure_from_the_learned_potential": {"lattice_angstrom": [[4.358, 6.152, 0.0], [-13.075, 6.152, 0.0], [0.187, 4.031, 43.413]], "species": ["Ti", "Ti", "Ti", "Ti", "Ti", "Ti", "Ga", "Ga", "Ga", "Ga", "Ga", "Ga", "Ga", "Ga", "Ga", "Ga", "Ga", "Ga", "Ga", "Ga", "Ga", "Ga", "Sb", "Ga", "Ga", "Sb", "Ga", "Sb", "Sb", "Sb", "Al", "Sb", "Al", "Sb", "Sb", "Al", "Al", "Ga", "Sb", "Ga", "Sb", "Ga", "Ga", "Sb", "Sb", "Sb", "Al", "Sb", "Al", "Sb", "Al", "Sb", "Al", "Ga", "Sb", "Ga", "Sb", "Ga", "Sb", "Ga", "Sb", "Sb", "Al", "Sb", "Al", "Sb", "Al", "Sb", "Al", "Ga", "Sb", "Ga", "Sb", "Ga", "Sb", "Ga", "Sb", "Sb", "Al", "Sb", "Al", "Sb", "Al", "Sb", "Al", "Ga", "Sb", "Ga", "Sb", "Ga", "Sb", "Ga", "Sb", "Sb", "Al", "Al", "Sb", "Al", "Al", "Sb", "Sb", "Sb", "Ga", "Sb", "Ga", "Sb", "Ga", "Ga", "Sb", "Sb", "Al", "Al", "Al", "Al", "Sb", "Sb", "Sb", "Sb", "Ga", "Sb", "Sb", "Sb", "Ga", "Ga", "Ga", "Ga", "Ga", "Ga", "Ga", "Ga", "Ga", "Ti", "Ti", "Ti", "Ti", "Ti", "Ti", "Ga", "Ga", "Ga", "Ga", "Ga", "Ga", "Ga", "Ga", "Ga", "Ga", "Ga", "Ga", "Ga", "Ga", "Ga", "Ga", "Ga", "Ga", "Ti", "Ti", "Ti", "Ti", "Ti", "Ti", "Ga", "Ga", "Ga", "Ga", "Ga", "Ga", "Ga", "Ga", "Ga", "Ga", "Ga", "Ga", "Ga", "Ga", "Ga", "Ga", "Ga", "Ga", "Ti", "Ti", "Ti", "Ti", "Ti", "Ti", "Ga", "Ga", "Ga", "Ga", "Ga", "Ga", "Ga", "Ga", "Ga", "Ga", "Ga", "Ga", "Ga", "Ga", "Ga", "Ga", "Ga", "Ga"], "cartesian_positions_angstrom": [[0.226, 7.136, -16.492], [-1.954, 4.085, -16.451], [-12.212, 6.128, -16.473], [-6.988, 5.035, -16.363], [-4.865, 8.136, -16.353], [-9.922, 9.243, -16.366], [-2.432, 6.569, -15.605], [2.427, 5.835, -15.639], [-7.634, 7.672, -15.62], [-4.66, 3.443, -15.522], [-5.657, 10.692, -15.627], [0.24, 2.561, -15.508], [-10.05, 6.924, -14.856], [-2.355, 2.171, -14.59], [-4.899, 5.845, -14.551], [-0.243, 5.062, -14.501], [-2.804, 8.949, -14.503], [-8.71, 10.814, -14.311], [-5.759, 8.606, -14.012], [-8.011, 5.315, -13.996], [2.221, 3.108, -13.889], [0.0, 6.036, -12.191], [-2.15, 7.739, -12.122], [-4.327, 6.154, -12.106], [-8.732, 12.077, -12.133], [-2.154, 1.402, -12.043], [-8.685, 6.231, -11.848], [-10.979, 7.619, -11.817], [-6.48, 7.756, -11.689], [-4.32, 4.594, -9.915], [-2.15, 9.222, -9.884], [-0.035, 4.63, -9.884], [-2.162, 3.031, -9.893], [-8.751, 10.782, -9.785], [-8.658, 4.653, -9.731], [2.138, 3.104, -9.721], [-6.521, 9.372, -9.624], [-4.319, 6.116, -7.681], [-2.17, 7.707, -7.669], [-0.016, 6.138, -7.66], [-2.203, 1.553, -7.657], [4.323, 6.169, -7.616], [-8.696, 6.191, -7.581], [-6.496, 7.675, -7.589], [-10.909, 7.676, -7.593], [-8.716, 4.62, -5.448], [-6.537, 9.228, -5.448], [-4.358, 4.62, -5.448], [-6.537, 3.076, -5.448], [-8.716, 10.772, -5.448], [2.179, 3.076, -5.448], [0.0, 4.62, -5.448], [-2.179, 3.076, -5.448], [-8.716, 6.152, -3.269], [-6.537, 7.684, -3.269], [-4.358, 6.152, -3.269], [-2.179, 7.684, -3.269], [4.358, 6.152, -3.269], [-10.896, 7.684, -3.269], [0.0, 6.152, -3.269], [-2.179, 1.532, -3.269], [-8.716, 4.62, -1.09], [-6.537, 9.228, -1.09], [-4.358, 4.62, -1.09], [-6.537, 3.076, -1.09], [-8.716, 10.772, -1.09], [2.179, 3.076, -1.09], [0.0, 4.62, -1.09], [-2.179, 3.076, -1.09], [-8.716, 6.152, 1.09], [-6.537, 7.684, 1.09], [-4.358, 6.152, 1.09], [-2.179, 7.684, 1.09], [4.358, 6.152, 1.09], [-10.896, 7.684, 1.09], [0.0, 6.152, 1.09], [-2.179, 1.532, 1.09], [-8.716, 4.62, 3.269], [-6.537, 9.228, 3.269], [-4.358, 4.62, 3.269], [-6.537, 3.076, 3.269], [-8.716, 10.772, 3.269], [2.179, 3.076, 3.269], [0.0, 4.62, 3.269], [-2.179, 3.076, 3.269], [-8.716, 6.152, 5.448], [-6.537, 7.684, 5.448], [-4.358, 6.152, 5.448], [-2.179, 7.684, 5.448], [4.358, 6.152, 5.448], [-10.896, 7.684, 5.448], [0.0, 6.152, 5.448], [-2.179, 1.532, 5.448], [-8.734, 10.706, 7.574], [2.14, 3.072, 7.59], [-2.186, 3.093, 7.612], [-8.697, 4.606, 7.632], [-2.167, 9.226, 7.631], [-6.515, 9.21, 7.638], [-4.354, 4.63, 7.654], [-0.016, 4.643, 7.669], [-10.927, 7.548, 9.646], [4.271, 6.154, 9.67], [-2.204, 1.57, 9.811], [-8.676, 6.119, 9.83], [-6.495, 7.662, 9.834], [-0.035, 6.223, 9.846], [-4.313, 6.146, 9.862], [-2.198, 7.755, 9.874], [-8.795, 10.568, 11.676], [2.001, 3.034, 11.673], [-6.45, 9.321, 11.916], [-2.126, 3.082, 12.006], [-6.497, 3.167, 12.049], [-0.016, 4.699, 12.06], [-4.295, 4.653, 12.088], [-8.679, 4.759, 12.116], [-11.42, 7.69, 13.878], [-9.548, 11.145, 14.071], [-1.598, 1.598, 14.266], [-1.776, 8.158, 14.468], [-6.749, 8.784, 14.493], [-9.263, 6.004, 14.559], [-4.393, 5.305, 14.736], [0.608, 4.514, 14.742], [-4.643, 7.826, 15.663], [0.337, 7.034, 15.658], [-9.852, 8.956, 15.708], [-11.982, 5.675, 15.721], [-2.111, 3.919, 15.739], [-7.054, 4.82, 15.791], [2.572, 5.54, 16.357], [0.266, 2.342, 16.384], [-2.6, 6.437, 16.553], [-4.823, 3.392, 16.611], [-5.486, 10.457, 16.618], [-7.724, 7.398, 16.645], [-0.33, 4.958, 17.369], [-10.449, 6.998, 17.419], [-3.206, 9.045, 17.466], [-5.426, 5.987, 17.489], [-2.484, 1.951, 17.468], [-8.235, 10.009, 17.508], [2.006, 3.495, 18.143], [-0.118, 0.41, 18.191], [-0.871, 7.559, 18.262], [-5.945, 8.526, 18.31], [-3.139, 4.542, 18.337], [-8.199, 5.494, 18.368], [1.449, 6.1, 19.114], [-8.779, 8.127, 19.202], [-3.655, 7.133, 19.2], [-0.73, 3.042, 19.141], [-6.566, 11.227, 19.185], [-5.861, 4.049, 19.202], [-9.372, 10.76, 19.988], [-6.468, 6.648, 20.095], [-1.354, 5.635, 20.019], [-11.542, 7.699, 20.011], [-4.29, 9.712, 20.082], [-3.551, 2.55, 20.039], [-1.23, 1.057, 20.851], [-7.062, 9.257, 20.91], [-1.965, 8.227, 20.905], [0.952, 4.144, 20.852], [-9.248, 6.179, 20.94], [-4.15, 5.164, 20.912], [0.366, 6.745, 21.74], [-9.827, 8.816, 21.763], [-4.743, 7.777, 21.798], [-1.812, 3.682, 21.743], [-12.002, 5.725, 21.751], [-6.92, 4.695, 21.792], [2.658, 5.287, 22.618], [-7.514, 7.33, 22.673], [-2.412, 6.302, 22.636], [0.483, 2.217, 22.605], [-5.335, 10.405, 22.672], [-4.588, 3.233, 22.615], [-8.111, 9.937, 23.519], [-5.199, 5.834, 23.502], [-0.1, 4.826, 23.48], [-10.293, 6.859, 23.514], [-3.025, 8.909, 23.501], [-2.302, 1.736, 23.46], [-0.021, 0.266, 24.329], [-5.819, 8.443, 24.408], [-0.717, 7.441, 24.338], [2.152, 3.318, 24.351], [-7.997, 5.356, 24.408], [-2.914, 4.323, 24.35], [1.552, 6.016, 25.293], [-8.582, 7.982, 25.302], [-3.506, 6.99, 25.255], [-0.636, 2.888, 25.223], [-6.409, 11.072, 25.296], [-5.663, 3.886, 25.224], [-9.194, 10.634, 25.987], [-6.251, 6.506, 26.15], [-1.187, 5.55, 26.047], [-11.441, 7.554, 26.088], [-4.085, 9.577, 26.163], [-3.376, 2.415, 26.163]]}, "structure_relaxed_in_r2scan": {"lattice_angstrom": [[4.358, 6.152, 0.0], [-13.075, 6.152, 0.0], [0.137, 4.053, 43.399]], "species": ["Ti", "Ti", "Ti", "Ti", "Ti", "Ti", "Ga", "Ga", "Ga", "Ga", "Ga", "Ga", "Ga", "Ga", "Ga", "Ga", "Ga", "Ga", "Ga", "Ga", "Ga", "Ga", "Sb", "Ga", "Ga", "Sb", "Ga", "Sb", "Sb", "Sb", "Al", "Sb", "Al", "Sb", "Sb", "Al", "Al", "Ga", "Sb", "Ga", "Sb", "Ga", "Ga", "Sb", "Sb", "Sb", "Al", "Sb", "Al", "Sb", "Al", "Sb", "Al", "Ga", "Sb", "Ga", "Sb", "Ga", "Sb", "Ga", "Sb", "Sb", "Al", "Sb", "Al", "Sb", "Al", "Sb", "Al", "Ga", "Sb", "Ga", "Sb", "Ga", "Sb", "Ga", "Sb", "Sb", "Al", "Sb", "Al", "Sb", "Al", "Sb", "Al", "Ga", "Sb", "Ga", "Sb", "Ga", "Sb", "Ga", "Sb", "Sb", "Al", "Al", "Sb", "Al", "Al", "Sb", "Sb", "Sb", "Ga", "Sb", "Ga", "Sb", "Ga", "Ga", "Sb", "Sb", "Al", "Al", "Al", "Al", "Sb", "Sb", "Sb", "Sb", "Ga", "Sb", "Sb", "Sb", "Ga", "Ga", "Ga", "Ga", "Ga", "Ga", "Ga", "Ga", "Ga", "Ti", "Ti", "Ti", "Ti", "Ti", "Ti", "Ga", "Ga", "Ga", "Ga", "Ga", "Ga", "Ga", "Ga", "Ga", "Ga", "Ga", "Ga", "Ga", "Ga", "Ga", "Ga", "Ga", "Ga", "Ti", "Ti", "Ti", "Ti", "Ti", "Ti", "Ga", "Ga", "Ga", "Ga", "Ga", "Ga", "Ga", "Ga", "Ga", "Ga", "Ga", "Ga", "Ga", "Ga", "Ga", "Ga", "Ga", "Ga", "Ti", "Ti", "Ti", "Ti", "Ti", "Ti", "Ga", "Ga", "Ga", "Ga", "Ga", "Ga", "Ga", "Ga", "Ga", "Ga", "Ga", "Ga", "Ga", "Ga", "Ga", "Ga", "Ga", "Ga"], "cartesian_positions_angstrom": [[0.251, 7.113, -16.488], [-1.918, 4.068, -16.488], [-12.165, 6.114, -16.428], [-6.964, 4.969, -16.339], [-4.815, 8.165, -16.303], [-9.904, 9.236, -16.334], [-2.415, 6.535, -15.602], [2.425, 5.872, -15.62], [-7.584, 7.58, -15.636], [-4.612, 3.43, -15.517], [-5.602, 10.723, -15.623], [0.236, 2.531, -15.532], [-10.002, 6.969, -14.809], [-2.381, 2.227, -14.569], [-4.954, 5.839, -14.535], [-0.248, 5.017, -14.482], [-2.722, 8.932, -14.508], [-8.755, 10.815, -14.32], [-5.746, 8.58, -14.007], [-7.925, 5.322, -13.998], [2.194, 3.146, -13.862], [-0.017, 6.02, -12.171], [-2.174, 7.723, -12.113], [-4.362, 6.164, -12.099], [-8.761, 12.071, -12.14], [-2.187, 1.408, -12.053], [-8.716, 6.189, -11.873], [-11.005, 7.605, -11.828], [-6.529, 7.77, -11.695], [-4.347, 4.609, -9.909], [-2.17, 9.217, -9.874], [-0.042, 4.625, -9.87], [-2.186, 3.035, -9.896], [-8.763, 10.794, -9.778], [-8.674, 4.658, -9.718], [2.139, 3.096, -9.723], [-6.537, 9.377, -9.619], [-4.327, 6.113, -7.679], [-2.173, 7.694, -7.661], [-0.016, 6.135, -7.659], [-2.208, 1.551, -7.657], [4.316, 6.17, -7.614], [-8.699, 6.194, -7.577], [-6.498, 7.673, -7.588], [-10.913, 7.67, -7.591], [-8.716, 4.62, -5.448], [-6.537, 9.228, -5.448], [-4.358, 4.62, -5.448], [-6.537, 3.076, -5.448], [-8.716, 10.772, -5.448], [2.179, 3.076, -5.448], [0.0, 4.62, -5.448], [-2.179, 3.076, -5.448], [-8.716, 6.152, -3.269], [-6.537, 7.684, -3.269], [-4.358, 6.152, -3.269], [-2.179, 7.684, -3.269], [4.358, 6.152, -3.269], [-10.896, 7.684, -3.269], [0.0, 6.152, -3.269], [-2.179, 1.532, -3.269], [-8.716, 4.62, -1.09], [-6.537, 9.228, -1.09], [-4.358, 4.62, -1.09], [-6.537, 3.076, -1.09], [-8.716, 10.772, -1.09], [2.179, 3.076, -1.09], [0.0, 4.62, -1.09], [-2.179, 3.076, -1.09], [-8.716, 6.152, 1.09], [-6.537, 7.684, 1.09], [-4.358, 6.152, 1.09], [-2.179, 7.684, 1.09], [4.358, 6.152, 1.09], [-10.896, 7.684, 1.09], [0.0, 6.152, 1.09], [-2.179, 1.532, 1.09], [-8.716, 4.62, 3.269], [-6.537, 9.228, 3.269], [-4.358, 4.62, 3.269], [-6.537, 3.076, 3.269], [-8.716, 10.772, 3.269], [2.179, 3.076, 3.269], [0.0, 4.62, 3.269], [-2.179, 3.076, 3.269], [-8.716, 6.152, 5.448], [-6.537, 7.684, 5.448], [-4.358, 6.152, 5.448], [-2.179, 7.684, 5.448], [4.358, 6.152, 5.448], [-10.896, 7.684, 5.448], [0.0, 6.152, 5.448], [-2.179, 1.532, 5.448], [-8.73, 10.719, 7.572], [2.148, 3.067, 7.594], [-2.183, 3.09, 7.622], [-8.694, 4.614, 7.63], [-2.165, 9.223, 7.64], [-6.513, 9.209, 7.644], [-4.349, 4.635, 7.651], [-0.009, 4.648, 7.668], [-10.913, 7.531, 9.636], [4.281, 6.146, 9.677], [-2.191, 1.564, 9.817], [-8.663, 6.108, 9.831], [-6.485, 7.648, 9.827], [-0.019, 6.221, 9.842], [-4.306, 6.134, 9.862], [-2.188, 7.739, 9.876], [-8.782, 10.552, 11.652], [2.018, 3.011, 11.653], [-6.432, 9.311, 11.903], [-2.122, 3.062, 12.027], [-6.478, 3.133, 12.072], [0.004, 4.673, 12.05], [-4.294, 4.654, 12.101], [-8.66, 4.751, 12.117], [-11.402, 7.654, 13.854], [-9.492, 11.136, 14.061], [-1.471, 1.576, 14.276], [-1.727, 8.008, 14.449], [-6.75, 8.782, 14.483], [-9.232, 5.989, 14.542], [-4.35, 5.333, 14.732], [0.719, 4.492, 14.701], [-4.673, 7.856, 15.711], [0.37, 7.019, 15.694], [-9.908, 8.972, 15.742], [-11.987, 5.691, 15.758], [-2.085, 3.917, 15.759], [-7.076, 4.89, 15.824], [2.587, 5.556, 16.321], [0.28, 2.376, 16.396], [-2.623, 6.441, 16.546], [-4.852, 3.39, 16.546], [-5.493, 10.457, 16.631], [-7.731, 7.455, 16.636], [-0.337, 4.968, 17.36], [-10.456, 7.01, 17.433], [-3.208, 9.073, 17.435], [-5.435, 6.007, 17.486], [-2.486, 1.972, 17.464], [-8.224, 10.035, 17.533], [1.979, 3.543, 18.162], [-0.159, 0.451, 18.194], [-0.901, 7.582, 18.253], [-5.959, 8.546, 18.334], [-3.145, 4.531, 18.323], [-8.214, 5.528, 18.372], [1.436, 6.12, 19.141], [-8.78, 8.141, 19.218], [-3.651, 7.14, 19.205], [-0.732, 3.057, 19.162], [-6.562, 11.235, 19.209], [-5.861, 4.064, 19.212], [-9.367, 10.778, 19.976], [-6.469, 6.649, 20.107], [-1.353, 5.648, 20.013], [-11.553, 7.706, 19.999], [-4.277, 9.722, 20.078], [-3.565, 2.555, 20.03], [-1.235, 1.067, 20.861], [-7.068, 9.265, 20.927], [-1.964, 8.235, 20.903], [0.942, 4.146, 20.862], [-9.257, 6.187, 20.954], [-4.145, 5.167, 20.904], [0.357, 6.755, 21.749], [-9.829, 8.822, 21.757], [-4.724, 7.774, 21.787], [-1.838, 3.697, 21.752], [-12.013, 5.739, 21.752], [-6.928, 4.699, 21.796], [2.654, 5.282, 22.612], [-7.527, 7.34, 22.681], [-2.415, 6.316, 22.627], [0.476, 2.216, 22.607], [-5.354, 10.398, 22.671], [-4.589, 3.229, 22.605], [-8.127, 9.949, 23.529], [-5.215, 5.837, 23.493], [-0.111, 4.823, 23.486], [-10.321, 6.869, 23.539], [-3.039, 8.918, 23.51], [-2.304, 1.741, 23.478], [-0.028, 0.263, 24.32], [-5.833, 8.449, 24.402], [-0.717, 7.448, 24.331], [2.138, 3.322, 24.336], [-8.021, 5.36, 24.407], [-2.921, 4.327, 24.324], [1.574, 5.993, 25.283], [-8.59, 7.978, 25.292], [-3.524, 6.987, 25.238], [-0.636, 2.89, 25.242], [-6.389, 11.052, 25.304], [-5.684, 3.903, 25.211], [-9.2, 10.622, 25.994], [-6.265, 6.504, 26.144], [-1.199, 5.543, 26.018], [-11.459, 7.552, 26.128], [-4.104, 9.578, 26.2], [-3.394, 2.416, 26.152]]}}, {"contact_face": "(103)", "contact_strains_percent": [4.4, -4.3], "area_angstrom2": 53.6, "formula": "Al12Ga45Sb25Ti12", "electron_barrier_eV": 0.37, "hole_barrier_eV": 0.47, "interface_energy_J_per_m2": 0.94, "k_mesh": [4, 4, 1], "largest_force_eV_per_angstrom": 0.089, "relaxation_settled": true, "thickest_mixed_layer_angstrom": 0.0, "contact_atoms": 45, "contact_atoms_over_3.6_angstrom_from_the_semiconductors": 29, "structure_from_the_learned_potential": {"lattice_angstrom": [[4.358, 6.152, 0.0], [-4.358, 6.152, 0.0], [-0.67, 3.655, 39.609]], "species": ["Ti", "Ti", "Ga", "Ga", "Ga", "Ga", "Ga", "Ga", "Ti", "Ti", "Ga", "Ga", "Ga", "Ga", "Sb", "Sb", "Sb", "Sb", "Al", "Al", "Ga", "Sb", "Sb", "Ga", "Sb", "Al", "Sb", "Al", "Ga", "Sb", "Ga", "Sb", "Sb", "Al", "Sb", "Al", "Ga", "Sb", "Ga", "Sb", "Sb", "Al", "Sb", "Al", "Ga", "Sb", "Ga", "Sb", "Sb", "Al", "Al", "Sb", "Ga", "Ga", "Sb", "Sb", "Sb", "Sb", "Al", "Al", "Sb", "Ga", "Ti", "Ti", "Ga", "Ga", "Ga", "Ga", "Ga", "Ga", "Ti", "Ti", "Ga", "Ga", "Ga", "Ga", "Ga", "Ga", "Ti", "Ti", "Ga", "Ga", "Ga", "Ga", "Ga", "Ga", "Ti", "Ti", "Ga", "Ga", "Ga", "Ga", "Ga", "Ga"], "cartesian_positions_angstrom": [[-2.04, 5.054, -16.326], [0.127, 1.972, -16.322], [0.142, 6.828, -15.75], [2.316, 3.871, -15.707], [2.177, 8.678, -15.348], [0.142, 11.85, -15.072], [-2.079, 7.536, -14.874], [0.077, 4.384, -14.532], [2.182, 6.251, -14.077], [-0.001, 9.257, -14.074], [-0.018, 1.872, -13.462], [-2.267, 4.732, -13.4], [-0.614, 11.241, -12.328], [0.016, 5.832, -12.292], [1.89, 8.219, -12.162], [-1.866, 7.936, -12.157], [0.042, 4.61, -9.858], [-0.004, 10.834, -9.746], [-2.136, 9.238, -9.763], [-2.185, 3.157, -9.739], [0.01, 6.123, -7.656], [2.163, 7.695, -7.628], [-2.161, 7.668, -7.625], [-0.009, 0.058, -7.586], [0.0, 10.772, -5.448], [2.179, 3.076, -5.448], [0.0, 4.62, -5.448], [-2.179, 3.076, -5.448], [4.358, 6.152, -3.269], [-2.179, 7.684, -3.269], [0.0, 6.152, -3.269], [2.179, 7.684, -3.269], [0.0, 10.772, -1.09], [2.179, 3.076, -1.09], [0.0, 4.62, -1.09], [-2.179, 3.076, -1.09], [4.358, 6.152, 1.09], [-2.179, 7.684, 1.09], [0.0, 6.152, 1.09], [2.179, 7.684, 1.09], [0.0, 10.772, 3.269], [2.179, 3.076, 3.269], [0.0, 4.62, 3.269], [-2.179, 3.076, 3.269], [4.358, 6.152, 5.448], [-2.179, 7.684, 5.448], [0.0, 6.152, 5.448], [2.179, 7.684, 5.448], [0.017, 10.689, 7.564], [2.135, 3.112, 7.601], [2.213, 9.201, 7.639], [-0.028, 4.656, 7.66], [-4.313, 6.153, 9.609], [-0.058, 6.238, 9.82], [-2.218, 7.791, 9.808], [2.209, 7.64, 9.814], [-0.136, 4.801, 12.076], [0.381, 11.39, 12.135], [1.239, 2.416, 12.245], [2.835, 8.239, 12.358], [0.033, 8.498, 13.209], [2.258, 5.364, 13.5], [-2.223, 4.152, 14.075], [0.009, 0.896, 14.169], [-2.286, 8.974, 14.695], [-0.109, 5.864, 14.706], [2.132, 7.759, 15.178], [-0.012, 10.846, 15.404], [-2.296, 6.515, 15.784], [-0.152, 3.423, 15.766], [-0.138, 8.298, 16.294], [2.021, 5.258, 16.313], [-2.338, 3.959, 16.962], [-0.178, 0.923, 16.974], [-0.196, 5.837, 17.546], [-2.375, 8.894, 17.515], [1.92, 7.668, 18.065], [-0.251, 10.739, 18.107], [-2.459, 6.384, 18.675], [-0.28, 3.31, 18.654], [-0.303, 8.212, 19.237], [1.872, 5.117, 19.214], [-2.496, 3.905, 19.847], [-0.342, 0.828, 19.825], [-0.384, 5.763, 20.389], [1.809, 2.652, 20.399], [-0.406, 10.615, 20.956], [1.768, 7.567, 20.967], [-2.613, 6.297, 21.534], [-0.426, 3.181, 21.572], [-0.428, 8.157, 22.206], [1.673, 5.034, 22.019], [-2.652, 3.808, 22.676], [-0.549, 0.739, 22.673]]}, "structure_relaxed_in_r2scan": {"lattice_angstrom": [[4.358, 6.152, 0.0], [-4.358, 6.152, 0.0], [-0.681, 3.638, 39.602]], "species": ["Ti", "Ti", "Ga", "Ga", "Ga", "Ga", "Ga", "Ga", "Ti", "Ti", "Ga", "Ga", "Ga", "Ga", "Sb", "Sb", "Sb", "Sb", "Al", "Al", "Ga", "Sb", "Sb", "Ga", "Sb", "Al", "Sb", "Al", "Ga", "Sb", "Ga", "Sb", "Sb", "Al", "Sb", "Al", "Ga", "Sb", "Ga", "Sb", "Sb", "Al", "Sb", "Al", "Ga", "Sb", "Ga", "Sb", "Sb", "Al", "Al", "Sb", "Ga", "Ga", "Sb", "Sb", "Sb", "Sb", "Al", "Al", "Sb", "Ga", "Ti", "Ti", "Ga", "Ga", "Ga", "Ga", "Ga", "Ga", "Ti", "Ti", "Ga", "Ga", "Ga", "Ga", "Ga", "Ga", "Ti", "Ti", "Ga", "Ga", "Ga", "Ga", "Ga", "Ga", "Ti", "Ti", "Ga", "Ga", "Ga", "Ga", "Ga", "Ga"], "cartesian_positions_angstrom": [[-2.04, 5.064, -16.287], [0.114, 2.034, -16.294], [0.119, 6.835, -15.725], [2.297, 3.903, -15.688], [2.15, 8.666, -15.326], [0.089, 11.829, -15.138], [-2.103, 7.585, -14.868], [0.06, 4.384, -14.428], [2.166, 6.252, -14.079], [-0.047, 9.264, -14.057], [-0.022, 1.811, -13.499], [-2.33, 4.725, -13.49], [-0.586, 11.352, -12.32], [0.162, 5.812, -12.253], [1.93, 8.304, -12.182], [-1.845, 7.82, -12.143], [0.068, 4.604, -9.833], [-0.004, 10.837, -9.755], [-2.119, 9.199, -9.763], [-2.168, 3.176, -9.718], [0.018, 6.124, -7.641], [2.165, 7.692, -7.617], [-2.166, 7.65, -7.611], [-0.019, 0.034, -7.583], [0.0, 10.772, -5.448], [2.179, 3.076, -5.448], [0.0, 4.62, -5.448], [-2.179, 3.076, -5.448], [4.358, 6.152, -3.269], [-2.179, 7.684, -3.269], [0.0, 6.152, -3.269], [2.179, 7.684, -3.269], [0.0, 10.772, -1.09], [2.179, 3.076, -1.09], [0.0, 4.62, -1.09], [-2.179, 3.076, -1.09], [4.358, 6.152, 1.09], [-2.179, 7.684, 1.09], [0.0, 6.152, 1.09], [2.179, 7.684, 1.09], [0.0, 10.772, 3.269], [2.179, 3.076, 3.269], [0.0, 4.62, 3.269], [-2.179, 3.076, 3.269], [4.358, 6.152, 5.448], [-2.179, 7.684, 5.448], [0.0, 6.152, 5.448], [2.179, 7.684, 5.448], [0.021, 10.684, 7.548], [2.138, 3.106, 7.604], [2.219, 9.188, 7.648], [-0.026, 4.659, 7.647], [-4.32, 6.124, 9.614], [-0.055, 6.218, 9.824], [-2.222, 7.774, 9.803], [2.212, 7.619, 9.822], [-0.154, 4.76, 12.071], [0.462, 11.414, 12.149], [1.212, 2.401, 12.22], [2.784, 8.199, 12.376], [0.058, 8.484, 13.195], [2.263, 5.467, 13.522], [-2.196, 4.171, 14.076], [0.044, 0.903, 14.166], [-2.278, 8.977, 14.656], [-0.077, 5.833, 14.702], [2.162, 7.782, 15.196], [-0.034, 10.829, 15.329], [-2.278, 6.515, 15.77], [-0.135, 3.424, 15.778], [-0.132, 8.316, 16.247], [2.037, 5.234, 16.29], [-2.331, 3.98, 16.968], [-0.153, 0.89, 16.982], [-0.184, 5.832, 17.535], [-2.373, 8.878, 17.494], [1.912, 7.673, 18.063], [-0.259, 10.721, 18.096], [-2.45, 6.389, 18.677], [-0.274, 3.306, 18.664], [-0.304, 8.196, 19.24], [1.869, 5.126, 19.215], [-2.515, 3.897, 19.807], [-0.354, 0.817, 19.808], [-0.391, 5.763, 20.403], [1.807, 2.672, 20.401], [-0.406, 10.624, 20.945], [1.763, 7.578, 20.96], [-2.62, 6.312, 21.529], [-0.427, 3.186, 21.562], [-0.457, 8.168, 22.185], [1.658, 5.047, 22.023], [-2.684, 3.828, 22.664], [-0.573, 0.744, 22.674]]}}, {"contact_face": "(001)", "contact_strains_percent": [0.2, -5.5], "area_angstrom2": 80.4, "formula": "Al18Ga83Sb39Ti18", "electron_barrier_eV": 0.41, "hole_barrier_eV": 0.44, "interface_energy_J_per_m2": 1.15, "k_mesh": [4, 4, 1], "largest_force_eV_per_angstrom": 0.079, "relaxation_settled": true, "thickest_mixed_layer_angstrom": 0.0, "contact_atoms": 80, "contact_atoms_over_3.6_angstrom_from_the_semiconductors": 60, "structure_from_the_learned_potential": {"lattice_angstrom": [[4.358, 6.152, 0.0], [-8.716, 6.152, 0.0], [1.41, -4.111, 43.948]], "species": ["Ga", "Ga", "Ga", "Ga", "Ga", "Ti", "Ga", "Ti", "Ti", "Ti", "Ti", "Ti", "Ga", "Ga", "Ga", "Ga", "Ga", "Ga", "Ga", "Ga", "Ga", "Ga", "Ga", "Sb", "Sb", "Ga", "Ga", "Sb", "Sb", "Al", "Al", "Sb", "Sb", "Al", "Sb", "Sb", "Ga", "Ga", "Ga", "Sb", "Sb", "Al", "Sb", "Al", "Sb", "Al", "Ga", "Sb", "Ga", "Sb", "Ga", "Sb", "Sb", "Al", "Sb", "Al", "Sb", "Al", "Ga", "Sb", "Ga", "Sb", "Ga", "Sb", "Sb", "Al", "Sb", "Al", "Sb", "Al", "Ga", "Sb", "Ga", "Sb", "Ga", "Sb", "Sb", "Al", "Sb", "Al", "Al", "Sb", "Sb", "Ga", "Ga", "Sb", "Ga", "Sb", "Al", "Sb", "Sb", "Al", "Al", "Sb", "Sb", "Ga", "Ga", "Sb", "Sb", "Ga", "Ga", "Ga", "Ga", "Ga", "Ga", "Ga", "Ga", "Ga", "Ga", "Ga", "Ti", "Ti", "Ti", "Ti", "Ti", "Ti", "Ga", "Ga", "Ga", "Ga", "Ga", "Ga", "Ga", "Ga", "Ga", "Ga", "Ga", "Ga", "Ga", "Ga", "Ga", "Ga", "Ga", "Ga", "Ti", "Ti", "Ti", "Ti", "Ti", "Ti", "Ga", "Ga", "Ga", "Ga", "Ga", "Ga", "Ga", "Ga", "Ga", "Ga", "Ga", "Ga", "Ga", "Ga", "Ga", "Ga", "Ga", "Ga"], "cartesian_positions_angstrom": [[-4.043, 11.436, -16.576], [-0.444, 4.291, -16.568], [-1.175, 9.425, -16.503], [-6.283, 8.384, -16.506], [-3.32, 6.302, -16.365], [-5.862, 5.827, -16.536], [1.742, 7.363, -16.24], [-0.097, 1.698, -16.535], [-3.718, 8.871, -16.477], [2.099, 4.798, -16.469], [-2.978, 3.754, -16.444], [-0.788, 6.863, -16.367], [-5.014, 7.479, -14.466], [3.481, 6.038, -14.447], [-2.893, 10.742, -14.347], [1.238, 3.018, -14.358], [-1.321, 2.765, -14.305], [0.727, 5.572, -14.291], [0.258, 8.487, -14.22], [-1.904, 5.288, -14.239], [-2.397, 8.129, -14.274], [-4.628, 4.833, -14.188], [-8.564, 6.052, -12.154], [-6.544, 7.811, -12.095], [2.11, 7.7, -12.021], [-4.326, 6.037, -11.998], [-0.067, 5.976, -11.952], [-2.175, 7.572, -11.719], [-4.347, 10.821, -9.867], [-2.203, 3.092, -9.817], [-6.488, 9.251, -9.833], [-4.38, 4.612, -9.762], [0.018, 4.543, -9.754], [-2.194, 9.283, -9.708], [-6.518, 7.704, -7.657], [2.174, 7.7, -7.648], [0.001, 0.026, -7.632], [0.009, 6.156, -7.613], [-4.36, 6.158, -7.599], [-2.182, 7.676, -7.603], [-4.358, 4.62, -5.448], [-2.179, 9.228, -5.448], [-4.358, 10.772, -5.448], [2.179, 3.076, -5.448], [0.0, 4.62, -5.448], [-2.179, 3.076, -5.448], [-4.358, 6.152, -3.269], [-2.179, 7.684, -3.269], [4.358, 6.152, -3.269], [-6.537, 7.684, -3.269], [0.0, 6.152, -3.269], [2.179, 7.684, -3.269], [-4.358, 4.62, -1.09], [-2.179, 9.228, -1.09], [-4.358, 10.772, -1.09], [2.179, 3.076, -1.09], [0.0, 4.62, -1.09], [-2.179, 3.076, -1.09], [-4.358, 6.152, 1.09], [-2.179, 7.684, 1.09], [4.358, 6.152, 1.09], [-6.537, 7.684, 1.09], [0.0, 6.152, 1.09], [2.179, 7.684, 1.09], [-4.358, 4.62, 3.269], [-2.179, 9.228, 3.269], [-4.358, 10.772, 3.269], [2.179, 3.076, 3.269], [0.0, 4.62, 3.269], [-2.179, 3.076, 3.269], [-4.358, 6.152, 5.448], [-2.179, 7.684, 5.448], [4.358, 6.152, 5.448], [-6.537, 7.684, 5.448], [0.0, 6.152, 5.448], [2.179, 7.684, 5.448], [-4.366, 10.749, 7.609], [2.162, 3.081, 7.603], [-4.362, 4.595, 7.618], [-2.187, 9.214, 7.627], [-2.177, 3.07, 7.634], [-0.008, 4.628, 7.655], [-6.555, 7.666, 9.757], [-4.368, 6.139, 9.778], [-4.369, 12.288, 9.767], [-2.204, 7.688, 9.826], [-0.011, 6.182, 9.834], [-2.165, 1.54, 9.84], [2.143, 3.11, 11.871], [-4.358, 4.533, 11.926], [-4.402, 10.747, 11.938], [-2.22, 9.232, 11.993], [-2.148, 3.087, 12.014], [-0.004, 4.655, 12.049], [-6.566, 7.558, 13.89], [-4.449, 5.978, 14.118], [-4.351, 12.173, 14.176], [-2.258, 7.676, 14.19], [-2.213, 1.644, 14.276], [0.156, 6.015, 14.342], [-4.669, 10.969, 16.365], [-6.784, 8.101, 16.448], [-3.677, 5.553, 16.452], [-4.139, 8.472, 16.392], [-6.316, 5.284, 16.429], [-1.364, 8.91, 16.469], [1.42, 4.564, 16.514], [-3.162, 2.999, 16.535], [-0.922, 6.024, 16.612], [-0.681, 1.303, 16.642], [-5.19, 6.849, 18.535], [-3.022, 9.891, 18.613], [-2.302, 4.781, 18.629], [0.6, 2.706, 18.645], [-0.136, 7.836, 18.698], [2.809, 5.811, 18.705], [-2.657, 7.347, 18.401], [-7.724, 6.289, 18.582], [-1.963, 2.214, 18.679], [-5.576, 9.41, 18.69], [-4.845, 4.277, 18.739], [0.274, 5.268, 18.741], [-1.575, 8.863, 20.834], [1.344, 6.824, 20.87], [-4.468, 10.931, 20.845], [-3.739, 5.808, 20.804], [-0.84, 3.743, 20.851], [-6.653, 7.851, 20.818], [-6.297, 5.29, 20.837], [-3.379, 3.231, 20.861], [-0.473, 1.184, 20.855], [-4.094, 8.351, 20.798], [-1.214, 6.315, 20.835], [1.706, 4.262, 20.879], [-5.567, 9.384, 23.056], [-2.666, 7.334, 23.029], [0.248, 5.282, 23.082], [-7.739, 6.313, 23.054], [-4.839, 4.268, 23.037], [-1.924, 2.211, 23.079], [-3.026, 9.896, 23.039], [-0.116, 7.85, 23.056], [2.793, 5.797, 23.094], [-5.201, 6.828, 23.031], [-2.294, 4.772, 23.058], [0.614, 2.721, 23.098], [-4.119, 8.368, 25.266], [-1.2, 6.315, 25.247], [1.718, 4.252, 25.317], [-6.288, 5.286, 25.243], [-3.376, 3.235, 25.275], [-0.486, 1.193, 25.287], [-4.478, 10.912, 25.275], [-1.565, 8.882, 25.245], [1.345, 6.829, 25.283], [-6.641, 7.859, 25.304], [-3.753, 5.798, 25.262], [-0.839, 3.75, 25.31]]}, "structure_relaxed_in_r2scan": {"lattice_angstrom": [[4.358, 6.152, 0.0], [-8.716, 6.152, 0.0], [1.467, -4.104, 44.003]], "species": ["Ga", "Ga", "Ga", "Ga", "Ga", "Ti", "Ga", "Ti", "Ti", "Ti", "Ti", "Ti", "Ga", "Ga", "Ga", "Ga", "Ga", "Ga", "Ga", "Ga", "Ga", "Ga", "Ga", "Sb", "Sb", "Ga", "Ga", "Sb", "Sb", "Al", "Al", "Sb", "Sb", "Al", "Sb", "Sb", "Ga", "Ga", "Ga", "Sb", "Sb", "Al", "Sb", "Al", "Sb", "Al", "Ga", "Sb", "Ga", "Sb", "Ga", "Sb", "Sb", "Al", "Sb", "Al", "Sb", "Al", "Ga", "Sb", "Ga", "Sb", "Ga", "Sb", "Sb", "Al", "Sb", "Al", "Sb", "Al", "Ga", "Sb", "Ga", "Sb", "Ga", "Sb", "Sb", "Al", "Sb", "Al", "Al", "Sb", "Sb", "Ga", "Ga", "Sb", "Ga", "Sb", "Al", "Sb", "Sb", "Al", "Al", "Sb", "Sb", "Ga", "Ga", "Sb", "Sb", "Ga", "Ga", "Ga", "Ga", "Ga", "Ga", "Ga", "Ga", "Ga", "Ga", "Ga", "Ti", "Ti", "Ti", "Ti", "Ti", "Ti", "Ga", "Ga", "Ga", "Ga", "Ga", "Ga", "Ga", "Ga", "Ga", "Ga", "Ga", "Ga", "Ga", "Ga", "Ga", "Ga", "Ga", "Ga", "Ti", "Ti", "Ti", "Ti", "Ti", "Ti", "Ga", "Ga", "Ga", "Ga", "Ga", "Ga", "Ga", "Ga", "Ga", "Ga", "Ga", "Ga", "Ga", "Ga", "Ga", "Ga", "Ga", "Ga"], "cartesian_positions_angstrom": [[-4.133, 11.424, -16.494], [-0.523, 4.266, -16.53], [-1.277, 9.418, -16.492], [-6.351, 8.374, -16.407], [-3.425, 6.31, -16.458], [-5.964, 5.825, -16.535], [1.664, 7.323, -16.373], [-0.163, 1.685, -16.534], [-3.806, 8.884, -16.452], [2.018, 4.758, -16.454], [-3.076, 3.736, -16.481], [-0.886, 6.847, -16.398], [-5.036, 7.425, -14.467], [3.344, 6.125, -14.46], [-2.918, 10.706, -14.326], [1.064, 3.04, -14.356], [-1.491, 2.727, -14.279], [0.645, 5.619, -14.268], [0.18, 8.423, -14.399], [-1.977, 5.267, -14.414], [-2.442, 8.062, -14.275], [-4.656, 4.808, -14.223], [-8.428, 5.957, -12.243], [-6.539, 7.849, -12.182], [2.374, 7.761, -11.863], [-4.246, 5.901, -11.998], [0.204, 6.182, -11.928], [-2.133, 7.486, -11.741], [-4.283, 10.811, -9.895], [-2.074, 3.185, -9.733], [-6.447, 9.254, -9.856], [-4.363, 4.56, -9.717], [0.124, 4.662, -9.768], [-2.174, 9.206, -9.733], [-6.493, 7.7, -7.666], [2.231, 7.706, -7.622], [0.039, 0.003, -7.658], [0.061, 6.172, -7.602], [-4.341, 6.15, -7.602], [-2.156, 7.653, -7.589], [-4.358, 4.62, -5.448], [-2.179, 9.228, -5.448], [-4.358, 10.772, -5.448], [2.179, 3.076, -5.448], [0.0, 4.62, -5.448], [-2.179, 3.076, -5.448], [-4.358, 6.152, -3.269], [-2.179, 7.684, -3.269], [4.358, 6.152, -3.269], [-6.537, 7.684, -3.269], [0.0, 6.152, -3.269], [2.179, 7.684, -3.269], [-4.358, 4.62, -1.09], [-2.179, 9.228, -1.09], [-4.358, 10.772, -1.09], [2.179, 3.076, -1.09], [0.0, 4.62, -1.09], [-2.179, 3.076, -1.09], [-4.358, 6.152, 1.09], [-2.179, 7.684, 1.09], [4.358, 6.152, 1.09], [-6.537, 7.684, 1.09], [0.0, 6.152, 1.09], [2.179, 7.684, 1.09], [-4.358, 4.62, 3.269], [-2.179, 9.228, 3.269], [-4.358, 10.772, 3.269], [2.179, 3.076, 3.269], [0.0, 4.62, 3.269], [-2.179, 3.076, 3.269], [-4.358, 6.152, 5.448], [-2.179, 7.684, 5.448], [4.358, 6.152, 5.448], [-6.537, 7.684, 5.448], [0.0, 6.152, 5.448], [2.179, 7.684, 5.448], [-4.351, 10.755, 7.596], [2.179, 3.076, 7.609], [-4.327, 4.627, 7.611], [-2.149, 9.242, 7.605], [-2.155, 3.073, 7.643], [0.016, 4.642, 7.657], [-6.517, 7.647, 9.746], [-4.293, 6.178, 9.764], [-4.338, 12.285, 9.754], [-2.127, 7.72, 9.784], [0.037, 6.175, 9.855], [-2.126, 1.542, 9.85], [2.183, 3.044, 11.891], [-4.232, 4.663, 11.925], [-4.368, 10.706, 11.876], [-2.074, 9.343, 11.897], [-2.088, 3.103, 12.03], [0.078, 4.654, 12.066], [-6.492, 7.478, 13.898], [-4.149, 6.182, 14.084], [-4.245, 12.043, 14.158], [-1.975, 7.754, 14.014], [-2.177, 1.689, 14.347], [0.29, 5.954, 14.404], [-4.663, 10.947, 16.382], [-6.806, 8.048, 16.434], [-3.722, 5.602, 16.419], [-4.188, 8.41, 16.556], [-6.346, 5.259, 16.569], [-1.497, 8.87, 16.428], [1.439, 4.538, 16.493], [-3.303, 3.024, 16.511], [-1.018, 6.097, 16.611], [-0.678, 1.256, 16.63], [-5.243, 6.838, 18.552], [-3.077, 9.878, 18.636], [-2.342, 4.749, 18.61], [0.554, 2.723, 18.608], [-0.162, 7.828, 18.684], [2.755, 5.815, 18.693], [-2.691, 7.311, 18.513], [-7.779, 6.298, 18.621], [-1.995, 2.214, 18.559], [-5.633, 9.407, 18.662], [-4.881, 4.258, 18.678], [0.223, 5.265, 18.654], [-1.613, 8.855, 20.841], [1.304, 6.819, 20.859], [-4.509, 10.93, 20.847], [-3.78, 5.789, 20.819], [-0.884, 3.741, 20.848], [-6.691, 7.855, 20.83], [-6.326, 5.284, 20.85], [-3.414, 3.218, 20.859], [-0.521, 1.191, 20.855], [-4.142, 8.351, 20.835], [-1.243, 6.303, 20.852], [1.659, 4.267, 20.872], [-5.603, 9.381, 23.085], [-2.696, 7.334, 23.068], [0.216, 5.277, 23.084], [-7.769, 6.31, 23.078], [-4.872, 4.265, 23.067], [-1.959, 2.205, 23.089], [-3.059, 9.897, 23.046], [-0.147, 7.848, 23.078], [2.762, 5.793, 23.113], [-5.233, 6.827, 23.051], [-2.328, 4.77, 23.074], [0.58, 2.717, 23.105], [-4.138, 8.359, 25.304], [-1.243, 6.319, 25.289], [1.676, 4.253, 25.322], [-6.316, 5.27, 25.292], [-3.418, 3.248, 25.305], [-0.51, 1.186, 25.306], [-4.507, 10.907, 25.312], [-1.591, 8.877, 25.299], [1.311, 6.83, 25.317], [-6.674, 7.841, 25.329], [-3.786, 5.8, 25.305], [-0.869, 3.755, 25.333]]}}], "notes_on_the_results": {"notes": ["the search could add or remove atoms at the chemical potentials given, as if from a reservoir, and the interface energy includes what that gained; had the two crystals been their only source, with pure elements left over or the alloy's proportions shifted, the same cells would give 1.18 J/m², or less if those elements reacted in turn"]}, "run_times": ["structure search with the learned potential PET-MAD, 4 runs (94 to 203 atoms): 404 to 840 s each on 16 vCPUs (Intel Xeon).", "r²SCAN relaxation in our DFT code, 2 runs (186 to 203 atoms): 172 to 290 s each on 60 vCPUs (AMD EPYC).", "r²SCAN single point in our DFT code (186 atoms): 286 s on 60 vCPUs (AMD EPYC).", "r²SCAN single point in our DFT code, 2 runs (158 to 203 atoms): 148 to 265 s each on 60 vCPUs (AMD EPYC).", "r²SCAN relaxation in our DFT code, 2 runs (94 to 158 atoms): 195 to 1,044 s each on 16 vCPUs (AMD EPYC, Intel Xeon).", "r²SCAN single point in our DFT code (94 atoms): 108 s on 16 vCPUs (AMD EPYC)."]}